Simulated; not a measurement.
{"formula": "Pu4Cl5F4", "space_group": "I4/m", "property": "Bader charges", "method": {"name": "r²SCAN+U (U = 1 eV on Pu), with Bader's analysis of the density", "program": "our DFT code", "known_error": "In our tests on over 100 crystals, our DFT code's and VASP's mean charges of an element differed by 0.01 e in the median, and by about 0.3 e at most, in perchlorates, where our DFT code's match a calculation with all the electrons."}, "notes": ["A Bader charge is not an oxidation state: in a salt it's usually smaller, and in an alloy it also counts how the atoms share the space.", "Our own script averages the atoms' charges, and gives any maximum of the density on a bond between two like atoms of a non-metal or metalloid to those atoms.", "Electrons between the atoms, as in an electride, count as an atom's unless the density has a maximum there.", "The values leave out spin–orbit coupling.", "The remaining notes are on the crystal's structure and ground state.", "The ground state's moments on plutonium are the spins alone, without the orbital moments that spin–orbit coupling brings. The real moments on plutonium, and their order, may be quite different, and in many such metals they vanish.", "r²SCAN+U can choose the wrong magnetic order, or give one to a crystal that really has none."], "caution": "The crystal's structure or ground state is in some doubt; see the notes after the results.", "structure": {"cell": {"a": 11.175, "c": 4.141}, "sites": [["Pu", "8h", 0.0483, 0.2706, 0], ["Cl", "2a", 0, 0, 0], ["Cl", "8h", 0.2948, 0.366, 0], ["F", "8h", 0.1123, 0.5806, 0]], "relaxed_in": "r²SCAN+U (U = 1 eV on Pu)", "starting_structure": "a calculated one from the Alexandria database"}, "values": {"mean_charges_e": {"Pu": 1.79, "Cl": -0.78, "F": -0.82}, "mean_basin_volumes_Å3": {"Pu": 20.6, "Cl": 24.7, "F": 13.2}}, "ground_state": {"method": "r²SCAN+U", "program": "our DFT code", "energy_above_hull_meV_per_atom": 0, "magnetic_order": "ferromagnetic", "kind_of_order_is_decided_in_this_method": false}, "notes_on_the_results": {"notes": ["The remaining notes are on the crystal's structure and ground state.", "The lowest calculated mixture of competing phases rests on the fitted energy of Pu, with which that metal's compounds can be off by 1 eV for each of its atoms. Alloys and other metal-rich compounds of Pu are left out in r²SCAN+U, and one of them might lower the mixture.", "The magnetic order is undecided, since the lowest states are too close to rank with confidence.", "The crystal comes out as a metal with its U, which suits insulators: a U favours moments, and an order of charges or orbitals that would open a gap can be missed."]}, "run_times": {"this_property": ["Our DFT code, r²SCAN+U single point with Bader charges (13 atoms, 384 k-points, spin-polarised): 1.7 min on 16 vCPUs (Intel Xeon)."]}}